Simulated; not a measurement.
{"material": "Pb(111) on Y₂Si₂O₇(110) (thortveitite structure)", "family": "metal films on oxides and halides", "design": {"metal": "Pb(111)", "substrate": "Y2Si2O7(110)"}, "interface": "Pb(111) on Y₂Si₂O₇(110) (thortveitite structure)", "metal_structure": "fcc", "model": "A clean film on a clean face, at 0 K. It is strained to a common cell with at least six of its atoms to a layer, and never to a smaller one or a multiple of that, even where the two lattices match, so it usually meets the face at many different sites. The work of adhesion is the work to part them, or twice the metal's surface energy if that is less. The contact angle follows from it by the Young–Dupré equation.", "method": "r²SCAN+rVV10 with PAW at 450 eV, in the DFT code. The learned potential PET-MAD searched for the face's reconstruction and the film's placing, and DFT relaxed the lowest that it found, with the ceramic's lower half held and the film's outer layers rigid. There is no dipole correction. Each material's crystal and surface energy, and an insulator's band edges, were calculated once beforehand, and aren't among this design's timed runs.", "check_against_measurements": {"summary": "The work of adhesion was compared with published wetting, mostly read at second hand (Harding 1970, Ogino 1973, Li 1992, Gladkikh 2015, and others). Nearly all is of liquid drops, whose works were divided by 0.78, the median ratio of the liquids' measured tensions to the calculated surface energies. On 46 pairs, changes were 0.73 J/m² off, against 0.84 for predicting none, but changes of substrate alone were no better than predicting none, and Fe, Co and Ni on silica came out about 1 J/m² too low. So the least change is supported only for a change of metal. A single contact angle, fitted to all pairs, does better, at 0.60. Pairs that reacted in the laboratory were left out, though some are allowed here, such as Ti on MgO. The angle was not scored, and the height and the barrier are unchecked. Three pairs that were found later, on Y₂O₃ and BaTiO₃, were missed by 0.4 to 0.6 J/m², and leave those figures nearly as they are. Only 16 of the listed crystals were compared, so the rest are unchecked, as are films of Sb, Bi and compounds.", "properties": {"work of adhesion": {"bar": "missed, with an error in a change of 0.73 J/m² where at most 0.45 was allowed, and 73% of signs right where 80% were needed", "least_change_taken_as_resolved": "0.8 J/m²"}}, "failed": {"a work of adhesion's change between two substrates": "an error in a change of 0.68 J/m², against a bar of 0.45 and 0.60 for predicting no change"}}, "work_of_adhesion_J_per_m2": 0.45, "work_to_part_J_per_m2": 0.45, "work_to_part_before_sides_relax_J_per_m2": 0.5, "work_to_part_by_PET_MAD_J_per_m2": 0.27, "given_back_as_sides_relax_J_per_m2": {"film": 0.02, "ceramic": 0.02}, "contact_angle_degrees": 92, "metal_surface_energy_J_per_m2": 0.47, "ceramic_surface_energy_mean_of_both_faces_J_per_m2": 1.31, "first_layer_above_highest_ceramic_atom_angstrom": 2.73, "first_layer_to_nearest_ceramic_atom": {"Pb–O": {"least_angstrom": 2.67, "mean_angstrom": 3.22, "film_atoms": 10, "film_atoms_near_the_least": 3, "near_means_within_angstrom": 0.35}, "Pb–Y": {"least_angstrom": 3.52, "mean_angstrom": 3.87, "film_atoms": 10, "film_atoms_near_the_least": 4, "near_means_within_angstrom": 0.35}, "Pb–Si": {"least_angstrom": 3.75, "mean_angstrom": 4.25, "film_atoms": 10, "film_atoms_near_the_least": 4, "near_means_within_angstrom": 0.35}}, "in_the_top_angstrom_of_a_cell_of_the_bare_face": "2 O, 1 Y and 1 Si", "area_angstrom2": 105.7, "film_principal_strains": [0.0357, -0.0392], "angle_as_laid_between_film_shortest_in_plane_bond_and_face_shortest_repeat_degrees": 18.0, "k_mesh": [3, 2, 1], "electron_barrier_with_HSE06_edges_eV": 2.51, "ceramic_HSE06_gap_on_its_mesh_eV": 6.62, "barrier_range_over_the_middle_atoms_eV": 0.36, "barrier_definition": "The bulk's HSE06 conduction edge, lined up on the electrostatic potential at the slab's middle atoms, less the slab's r²SCAN+rVV10 Fermi level. The range is the span of those atoms' line-ups. That span is between single sites of a thin, relaxed slab, and isn't the mean's error. In 173 test designs the innermost atoms alone moved the mean by at most about 0.25 eV.", "bulk_HSE06_and_r2SCAN_edges_seconds_on_16_CPUs": 20, "crystals": ["Y₂Si₂O₇ is indexed in C2/m, with a = 6.875 Å, b = 8.963 Å, c = 4.717 Å, β = 101.7°, as DFT relaxed it. It started from the Crystallography Open Database's entry 2013549, which PET-MAD relaxed first."], "structure_relaxed_by_PET_MAD": {"cell_angstrom": [[-9.434, 0.0, 0.0], [-3.318, -11.209, 0.0], [0.0, 0.0, 32.122]], "elements": ["O", "O", "O", "O", "O", "O", "O", "O", "Y", "Y", "Y", "Y", "Si", "Si", "Si", "Si", "O", "O", "O", "O", "O", "O", "O", "O", "O", "O", "O", "O", "Si", "Si", "Si", "Si", "Y", "Y", "Y", "Y", "O", "O", "O", "O", "O", "O", "O", "O", "O", "O", "O", "O", "O", "O", "O", "O", "Y", "Y", "Y", "Y", "Si", "Si", "Si", "Si", "O", "O", "O", "O", "O", "O", "O", "O", "O", "O", "O", "O", "Si", "Si", "Si", "Si", "Y", "Y", "Y", "Y", "O", "O", "O", "O", "O", "O", "O", "O", "Pb", "Pb", "Pb", "Pb", "Pb", "Pb", "Pb", "Pb", "Pb", "Pb", "Pb", "Pb", "Pb", "Pb", "Pb", "Pb", "Pb", "Pb", "Pb", "Pb", "Pb", "Pb", "Pb", "Pb", "Pb", "Pb", "Pb", "Pb", "Pb", "Pb", "Pb", "Pb", "Pb", "Pb", "Pb", "Pb", "Pb", "Pb", "Pb", "Pb"], "positions_angstrom": [[-6.94, -2.577, 5.726], [-2.223, -2.577, 5.726], [-6.241, -8.182, 5.726], [-10.958, -8.182, 5.726], [-3.75, -4.874, 5.5], [-8.467, -4.874, 5.5], [-12.484, -10.479, 5.5], [-7.768, -10.479, 5.5], [-5.968, -0.68, 6.073], [-1.251, -0.68, 6.073], [-5.269, -6.285, 6.073], [-9.986, -6.285, 6.073], [-7.618, -3.858, 6.428], [-2.901, -3.858, 6.428], [-6.918, -9.462, 6.428], [-11.635, -9.462, 6.428], [-6.497, -4.857, 7.148], [-1.78, -4.857, 7.148], [-5.798, -10.462, 7.148], [-10.514, -10.462, 7.148], [-8.536, -3.304, 7.691], [-3.819, -3.304, 7.691], [-7.837, -8.909, 7.691], [-3.12, -8.909, 7.691], [-5.314, -1.093, 8.093], [-0.597, -1.093, 8.093], [-4.614, -6.698, 8.093], [-9.331, -6.698, 8.093], [-4.444, -2.289, 8.805], [-9.161, -2.289, 8.805], [-3.745, -7.894, 8.805], [-8.462, -7.894, 8.805], [-6.103, -5.302, 9.303], [-10.82, -5.302, 9.303], [-5.404, -10.906, 9.303], [-10.121, -10.906, 9.303], [-7.989, -1.587, 9.692], [-3.272, -1.587, 9.692], [-7.29, -7.192, 9.692], [-2.573, -7.192, 9.692], [-5.394, -3.239, 9.723], [-10.11, -3.239, 9.723], [-4.694, -8.843, 9.723], [-9.411, -8.843, 9.723], [-7.523, -4.586, 10.905], [-2.807, -4.588, 10.904], [-6.817, -10.192, 10.912], [-11.543, -10.188, 10.873], [-5.676, -0.57, 11.085], [-0.96, -0.574, 11.079], [-4.973, -6.176, 11.091], [-9.694, -6.182, 11.081], [-6.837, -2.496, 11.367], [-2.124, -2.501, 11.364], [-6.134, -8.102, 11.381], [-10.863, -8.105, 11.376], [-8.454, -5.506, 11.878], [-3.736, -5.493, 11.889], [-7.755, -11.101, 11.884], [-12.474, -11.088, 11.858], [-8.29, -1.045, 12.617], [-3.581, -1.08, 12.623], [-7.589, -6.686, 12.616], [-2.869, -6.664, 12.642], [-4.296, -4.401, 12.975], [-9.007, -4.434, 12.983], [-3.588, -9.968, 12.918], [-8.308, -10.02, 12.981], [-6.358, -2.873, 13.532], [-1.644, -2.902, 13.514], [-5.618, -8.45, 13.559], [-10.372, -8.493, 13.538], [-5.248, -3.891, 14.213], [-9.95, -3.888, 14.213], [-4.512, -9.498, 14.197], [-9.243, -9.485, 14.227], [-7.596, -1.46, 14.635], [-2.844, -1.478, 14.635], [-6.892, -7.064, 14.654], [-2.15, -7.069, 14.669], [-9.111, -2.901, 15.177], [-4.397, -2.924, 15.208], [-8.395, -8.517, 15.198], [-3.614, -8.607, 15.215], [-5.92, -5.161, 14.925], [-10.628, -5.151, 14.951], [-5.178, -10.8, 14.855], [-9.899, -10.772, 14.955], [-1.442, -4.097, 17.797], [-4.016, -6.267, 17.905], [-3.214, -9.616, 17.701], [-7.523, -5.21, 17.918], [-6.557, -8.576, 17.948], [-2.402, -0.739, 18.021], [-10.056, -7.482, 17.917], [-9.147, -10.79, 17.74], [-4.926, -2.964, 17.757], [-8.31, -1.827, 18.042], [-0.951, -2.136, 20.708], [-3.474, -4.378, 20.687], [-2.597, -7.734, 20.645], [-6.904, -3.249, 20.761], [-6.043, -6.593, 20.669], [-5.121, -9.97, 20.736], [-9.502, -5.483, 20.692], [-8.581, -8.859, 20.667], [-4.406, -0.991, 20.704], [-11.125, -11.073, 20.677], [-0.437, 0.001, 23.762], [-2.987, -2.24, 23.762], [-2.096, -5.603, 23.762], [-6.429, -1.12, 23.762], [-5.538, -4.482, 23.762], [-4.646, -7.845, 23.762], [-8.979, -3.361, 23.762], [-8.088, -6.724, 23.762], [-7.197, -10.087, 23.762], [-10.638, -8.966, 23.762], [-1.543, -3.735, 26.622], [-4.093, -5.977, 26.622], [-3.202, -9.34, 26.622], [-7.535, -4.856, 26.622], [-6.644, -8.219, 26.622], [-2.434, -0.372, 26.622], [-10.086, -7.098, 26.622], [-9.194, -10.461, 26.622], [-4.985, -2.614, 26.622], [-8.426, -1.493, 26.622]]}, "structure_relaxed_by_DFT": {"cell_angstrom": [[-9.434, 0.0, 0.0], [-3.318, -11.209, 0.0], [0.0, 0.0, 32.122]], "elements": ["O", "O", "O", "O", "O", "O", "O", "O", "Y", "Y", "Y", "Y", "Si", "Si", "Si", "Si", "O", "O", "O", "O", "O", "O", "O", "O", "O", "O", "O", "O", "Si", "Si", "Si", "Si", "Y", "Y", "Y", "Y", "O", "O", "O", "O", "O", "O", "O", "O", "O", "O", "O", "O", "O", "O", "O", "O", "Y", "Y", "Y", "Y", "Si", "Si", "Si", "Si", "O", "O", "O", "O", "O", "O", "O", "O", "O", "O", "O", "O", "Si", "Si", "Si", "Si", "Y", "Y", "Y", "Y", "O", "O", "O", "O", "O", "O", "O", "O", "Pb", "Pb", "Pb", "Pb", "Pb", "Pb", "Pb", "Pb", "Pb", "Pb", "Pb", "Pb", "Pb", "Pb", "Pb", "Pb", "Pb", "Pb", "Pb", "Pb", "Pb", "Pb", "Pb", "Pb", "Pb", "Pb", "Pb", "Pb", "Pb", "Pb", "Pb", "Pb", "Pb", "Pb", "Pb", "Pb", "Pb", "Pb", "Pb", "Pb"], "positions_angstrom": [[-6.94, -2.577, 5.726], [-2.223, -2.577, 5.726], [-6.241, -8.182, 5.726], [-10.958, -8.182, 5.726], [-3.75, -4.874, 5.5], [-8.467, -4.874, 5.5], [-12.484, -10.479, 5.5], [-7.768, -10.479, 5.5], [-5.968, -0.68, 6.073], [-1.251, -0.68, 6.073], [-5.269, -6.285, 6.073], [-9.986, -6.285, 6.073], [-7.618, -3.858, 6.428], [-2.901, -3.858, 6.428], [-6.918, -9.462, 6.428], [-11.635, -9.462, 6.428], [-6.497, -4.857, 7.148], [-1.78, -4.857, 7.148], [-5.798, -10.462, 7.148], [-10.514, -10.462, 7.148], [-8.536, -3.304, 7.691], [-3.819, -3.304, 7.691], [-7.837, -8.909, 7.691], [-3.12, -8.909, 7.691], [-5.314, -1.093, 8.093], [-0.597, -1.093, 8.093], [-4.614, -6.698, 8.093], [-9.331, -6.698, 8.093], [-4.444, -2.289, 8.805], [-9.161, -2.289, 8.805], [-3.745, -7.894, 8.805], [-8.462, -7.894, 8.805], [-6.103, -5.302, 9.303], [-10.82, -5.302, 9.303], [-5.404, -10.906, 9.303], [-10.121, -10.906, 9.303], [-7.989, -1.587, 9.692], [-3.272, -1.587, 9.692], [-7.29, -7.192, 9.692], [-2.573, -7.192, 9.692], [-5.394, -3.239, 9.723], [-10.11, -3.239, 9.723], [-4.694, -8.843, 9.723], [-9.411, -8.843, 9.723], [-7.527, -4.583, 10.859], [-2.818, -4.586, 10.864], [-6.824, -10.189, 10.878], [-11.555, -10.182, 10.829], [-5.68, -0.567, 11.076], [-0.966, -0.575, 11.06], [-4.979, -6.179, 11.076], [-9.701, -6.174, 11.072], [-6.845, -2.498, 11.374], [-2.131, -2.506, 11.364], [-6.137, -8.106, 11.391], [-10.872, -8.107, 11.37], [-8.455, -5.486, 11.853], [-3.747, -5.476, 11.868], [-7.756, -11.092, 11.868], [-12.486, -11.066, 11.834], [-8.298, -1.008, 12.607], [-3.576, -1.06, 12.612], [-7.594, -6.659, 12.604], [-2.877, -6.635, 12.632], [-4.317, -4.341, 12.91], [-8.99, -4.356, 12.915], [-3.612, -9.901, 12.845], [-8.299, -9.975, 12.939], [-6.38, -2.853, 13.533], [-1.678, -2.928, 13.497], [-5.651, -8.453, 13.57], [-10.402, -8.514, 13.509], [-5.244, -3.861, 14.186], [-9.937, -3.876, 14.176], [-4.502, -9.478, 14.172], [-9.24, -9.47, 14.195], [-7.608, -1.428, 14.632], [-2.826, -1.47, 14.627], [-6.904, -7.034, 14.654], [-2.133, -7.06, 14.65], [-9.136, -2.859, 15.138], [-4.388, -2.902, 15.178], [-8.431, -8.47, 15.165], [-3.606, -8.583, 15.182], [-5.89, -5.151, 14.886], [-10.547, -5.179, 14.893], [-5.108, -10.814, 14.822], [-9.857, -10.768, 14.93], [-1.509, -3.976, 17.873], [-4.073, -6.18, 17.934], [-3.217, -9.542, 17.748], [-7.556, -5.064, 17.946], [-6.604, -8.472, 18.001], [-2.458, -0.595, 18.033], [-10.074, -7.361, 17.965], [-9.22, -10.691, 17.771], [-4.967, -2.848, 17.785], [-8.396, -1.726, 18.046], [-1.036, -2.052, 20.688], [-3.572, -4.307, 20.666], [-2.639, -7.679, 20.622], [-6.954, -3.171, 20.702], [-6.101, -6.52, 20.621], [-5.176, -9.887, 20.699], [-9.576, -5.391, 20.648], [-8.674, -8.791, 20.67], [-4.475, -0.916, 20.672], [-11.211, -11.013, 20.662], [-0.38, -0.088, 23.55], [-2.93, -2.33, 23.55], [-2.039, -5.692, 23.55], [-6.372, -1.209, 23.55], [-5.48, -4.572, 23.55], [-4.589, -7.934, 23.55], [-8.922, -3.451, 23.55], [-8.031, -6.813, 23.55], [-7.14, -10.176, 23.55], [-10.581, -9.055, 23.55], [-1.486, -3.824, 26.41], [-4.036, -6.066, 26.41], [-3.145, -9.429, 26.41], [-7.478, -4.945, 26.41], [-6.587, -8.308, 26.41], [-2.377, -0.462, 26.41], [-10.028, -7.187, 26.41], [-9.137, -10.55, 26.41], [-4.928, -2.703, 26.41], [-8.369, -1.582, 26.41]]}, "run_times": ["search of a film's placings with PET-MAD (128 atoms): 80 s on 16 vCPUs (AMD EPYC).", "r²SCAN+rVV10 relaxation of a slab, 5 runs (40 to 128 atoms): 41 to 245 s each on 16 vCPUs (AMD EPYC, Intel Xeon).", "r²SCAN+rVV10 levels of a slab (128 atoms): 60 s on 16 vCPUs (AMD EPYC)."]}